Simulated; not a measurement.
{"formula": "MoPd6Al", "space_group": "P4/mmm", "property": "electric field gradients and quadrupole couplings", "method": {"name": "r²SCAN", "program": "our DFT code", "known_error": "In our tests on 74 crystals, none a known magnet or with a U, 83 quadrupole couplings lay typically 10% from the measured ones, but small ones can be far off, and in four salts with nearly degenerate d orbitals Fe's Mössbauer splittings were mostly 1.6 to 3 times too large."}, "notes": ["The gradients are for atoms at rest. Vzz is the tensor's principal value of largest size. A coupling is the size of eQVzz/h, for the isotope's tabulated quadrupole moment Q (Stone, IAEA, INDC(NDS)-0833, 2021). A site's number counts its element's sites in the structure's order.", "The gradients are those of the magnetic state, whose order, uneven filling of the orbitals or slight distortion can give a site a gradient or an asymmetry that the structure's symmetry forbids. Where it makes a site's atoms differ, the largest is given. An NQR line leaves out the hyperfine field of that order, which would split it.", "The remaining notes are on the crystal's structure and ground state.", "r²SCAN can give a metal moments that are too large, or that the real one lacks, and can choose the wrong order."], "caution": "Some of these results are doubtful; see the notes after them.", "structure": {"cell": {"a": 3.888, "c": 7.79}, "sites": [["Mo", "1a", 0, 0, 0], ["Pd", "1c", 0.5, 0.5, 0], ["Pd", "1d", 0.5, 0.5, 0.5], ["Pd", "4i", 0, 0.5, 0.2491], ["Al", "1b", 0, 0, 0.5]], "relaxed_in": "r²SCAN", "starting_structure": "a calculated one from the Alexandria database"}, "values": {"sites": {"Mo": {"Vzz_1e21_V_per_m2": null}, "Pd1": {"Vzz_1e21_V_per_m2": -6.59, "asymmetry": 0.0, "isotope": "105Pd", "quadrupole_coupling_size_MHz": 105, "highest_NQR_line_MHz": 31.6}, "Pd2": {"Vzz_1e21_V_per_m2": -6.94, "asymmetry": 0.0, "isotope": "105Pd", "quadrupole_coupling_size_MHz": 111, "highest_NQR_line_MHz": 33.2}, "Pd3": {"Vzz_1e21_V_per_m2": -7.5, "asymmetry": 0.07, "isotope": "105Pd", "quadrupole_coupling_size_MHz": 120, "highest_NQR_line_MHz": 35.9}, "Al": {"Vzz_1e21_V_per_m2": 0.01}}}, "ground_state": {"method": "r²SCAN", "program": "our DFT code", "energy_above_hull_meV_per_atom": 47, "magnetic_order": "antiferromagnetic"}, "notes_on_the_results": {"notes": ["In 10²¹ V/m², Vzz comes out as +0.18 (asymmetry 0.00) at Mo. That isn't given as a value, since it changes much with the k-points.", "At Al, a coarser mesh of k-points changes the gradient by 212%.", "By Löwdin's projections, Al's p orbital along the axis of Vzz holds 0.72 electrons, and the two across it 0.68 each on average. These counts move charge from anions to cations, so they compare only between sites with like neighbours, and to about 0.03 electron. In our tests an imbalance of under 0.2 electron followed the gradient poorly.", "The gradient at Pd1, Pd2 and Pd3 is what is left of large parts that cancel. In our repeats of gradients over 0.3 × 10²¹ V/m² that passed our other checks, our DFT code's and VASP's sizes differed by over a quarter at 3 of 36 sites of Pd and 12 of 55 of Pt.", "At Pd1, Pd2 and Pd3, a coarser mesh of k-points may change the gradient by up to a quarter, or by 0.04 × 10²¹ V/m² where it is small.", "At Al the asymmetry comes out as 0.00, with Vzz along c, and 27Al's coupling and highest NQR line as 0.022 and 0.007 MHz. Only Vzz is given as a value, and it shows only that the gradient is near zero, since in a metal so small a one may be mostly the k-mesh's noise."]}, "run_times": {"this_property": ["Our DFT code, r²SCAN single point with electric field gradients, 2 runs (16 atoms, spin-polarised): 32 s (392 k-points) and 34 s (768 k-points) on 16 vCPUs (AMD EPYC).", "Our DFT code, r²SCAN single point (16 atoms, 392 k-points, spin-polarised): 38 s on 16 vCPUs (AMD EPYC).", "Together these used 28 vCPU-minutes."]}}